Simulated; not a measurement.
{"formula": "MgSiO3", "space_group": "Pbca", "property": "point defect", "of": {"defect": "interstitial Mg"}, "method": {"name": "r²SCAN supercell at one k-point, searched from several starting structures in PBEsol, corrected for its size, and set against HSE06's band edges", "program": "VASP 6.6.1, with our DFT code for the band edges and the permittivity, and pydefect 0.10.1 for the correction", "known_error": "This sort of defect wasn't checked systematically, but donors' levels deeper than 0.1 eV were 0.4 eV from measured ones on average, and anion vacancies' 0.6 eV; formation energies were 0.5 eV off for Schottky and Frenkel pairs, nearly all in halides, and a like calculation of neutral oxygen vacancies was 0.8 eV off."}, "notes": ["Charges from +2 to 0 were calculated, in a supercell of 160 atoms whose images lie 10.2 Å apart. There, at one mean-value k-point, away from Γ, VASP relaxed six defect structures with PBEsol, and then, with r²SCAN, the best at each charge that the defect held. A relaxation stops, often at its first step in the second functional, once it is predicted to gain under 4 meV more in the first or 8 meV in the second, and that gain is counted. One that runs out of steps may have up to 50 meV left. The size correction (after Kumagai and Oba) uses a static permittivity of 6.5 to 7.3 by axis.", "Only its likeliest places were calculated, so a lower one may have been missed. Only the nearest neighbours are listed, so longer bonds may be left out. HSE06 often makes so wide a gap too narrow, by a few tenths of an eV or, in the widest, by over 2 eV, so levels may lie further from one edge or both than is given, and one just inside the true gap may be missed. The edges' error also passes into the formation energies of charged states, and of those with a shallow or localised carrier.", "The remaining notes are on the crystal's structure and ground state.", "The gap in r²SCAN is typically 20 to 30% too narrow, by our tests."], "caution": "Some of these results are doubtful; see the notes after them.", "structure": {"cell": {"a": 5.174, "b": 18.238, "c": 8.811}, "sites": [["Mg", "8c", 0.1359, 0.1241, 0.1543], ["Mg", "8c", 0.143, 0.1232, 0.5128], ["Si", "8c", 0.0497, 0.7284, 0.6582], ["Si", "8c", 0.2004, 0.0265, 0.8373], ["O", "8c", 0.0327, 0.6833, 0.1596], ["O", "8c", 0.0412, 0.6889, 0.4973], ["O", "8c", 0.1062, 0.5525, 0.6939], ["O", "8c", 0.1674, 0.1969, 0.7213], ["O", "8c", 0.1882, 0.5674, 0.9827], ["O", "8c", 0.1987, 0.5623, 0.3402]], "relaxed_in": "r²SCAN", "starting_structure": "a measured one from the Crystallography Open Database"}, "values": {"host_band_gap_eV": 6.76, "stable_charges": [2, 1], "further_charges_may_be_stable": true, "transition_levels": [{"charges": "+2/+1", "above_valence_band_eV": null, "below_conduction_band_eV": null}], "formation_energy_with_fermi_level_at_valence_band_top_eV": {"+2": -5.45, "+1": null}, "formation_energy_with_fermi_level_in_mid_gap_eV": 1.31, "growth_for_these_energies": {"favours_the_defect": "most", "chemical_potentials_from_elements_at_0_K_eV": {"Mg": -1.65}, "in_equilibrium_with": ["elemental Si", "solid Mg₂SiO₄ from the Materials Project"]}, "opposite_growth": {"chemical_potentials_from_elements_at_0_K_eV": {"Mg": -5.18}, "in_equilibrium_with": ["O₂ gas at 1000 K and 1 bar", "solid SiO₂ from the Materials Project"], "adds_to_formation_energy_eV": 3.53}, "unpaired_electrons": {"+2": 0, "+1": 1}}, "ground_state": {"method": "r²SCAN", "program": "our DFT code", "energy_above_hull_meV_per_atom": 0, "magnetic_order": "none"}, "notes_on_the_results": {"notes": ["Aligned by the mean electrostatic potential, HSE06's valence-band top lies 0.87 eV below r²SCAN's, and its conduction-band bottom 0.22 eV above r²SCAN's, whose gap is 5.67 eV with the supercell's settings. Unless it is said below, a deep level stays put while those edges move, so its depth changes by that edge's shift.", "It isn't known whether the defect can turn negative.", "At a charge of +2, it has 6 O at 2.05 to 2.13 Å, and one Mg atom has moved 0.8 Å away from it. At a charge of +1 the defect has the localised electron. 38% of its orbital is on one Si, with 50% in all on four O nearby. The Si's 4 bonds to O, of 1.58 to 1.70 Å, lengthen by between 0.02 and 0.99 Å. The Si moves 0.83 Å relative to those neighbours. A bond breaks between one O and one Si, which part from 1.70 to 2.68 Å.", "From its element at 0 K, whatever else that would form, it costs 1.65 eV less.", "The following capture's numbers are only for information, and aren't settled, since the energy of one of its two charges isn't. At a charge of +1 the defect can capture a hole from the valence-band top, which frees 5.27 eV. The atoms then move, by 5.8 amu^½ Å in mass-weighted distance, and give 3.54 eV to phonons, so the emission peaks at 1.72 eV. Of that relaxation, 0.28 eV is the correction for the cell's size, mostly for the ions' polarisation beyond it. The motion and its forces are only those within the cell. By the forces that set off that motion, the phonons' mean energy is 52 meV, and so the Huang–Rhys factor is 68. That makes the band 1.01 eV wide at half its height in the cold, and 1.16 eV at 300 K. The two states' parabolas cross 0.21 eV up, which is the classical barrier to capture without light. Any error in HSE06's gap passes into these energies.", "These further numbers aren't settled. A state at a charge of 0 isn't counted, since this method can't put a further, loosely held electron on the same footing as the trapped first one. If it is counted, then by r²SCAN's own states, at +2, +1 and 0, without the trapped one, (+1/0) lies 0.09 eV inside the conduction band. A carrier in a wide orbital is counted from its band edge there, and moves with it from r²SCAN to HSE06. The energy of so spread an electron depends on the cell. At its one k-point, the perfect crystal's lowest empty level lies 0.57 eV above the conduction-band bottom.", "At a charge of +1 the electron is loosely trapped. In our tests such ones came out up to 1.1 eV deeper than in HSE06, so that charge's energy and levels aren't settled. Whether a charge more negative than +1 is stable isn't known, since that turns on an energy that this method can't give.", "These numbers aren't settled, and are only for information. With the Fermi level at the valence-band top, the formation energy came out at −0.19 eV at a charge of +1 and 6.46 eV or less at 0. A bound isn't a run's energy, but that of the next charge with a weakly bound carrier added. A localised carrier's energy is from an orbital of the distorted cell without it, and moves with its band edge from r²SCAN to HSE06. Counted from the valence-band top, the runs put the level (+2/+1) at 5.26 eV.", "O₂ is taken as no richer than at 1000 K and 1 bar, and all else is at 0 K. With the Fermi level less than 2.73 eV above the valence-band top its energy is below zero, so it would form until it had pushed the Fermi level back.", "Another form of this crystal is 1 meV per atom lower, so this one may be unstable to a distortion that this supercell can't hold."]}, "run_times": {"this_property": ["Our DFT code, r²SCAN single point (80 atoms, 12 k-points): 13 s on 16 vCPUs (AMD EPYC).", "Our DFT code, HSE06 single point (80 atoms, 8 k-points): 2.8 min on 32 vCPUs (AMD EPYC).", "Our DFT code, r²SCAN single point with band energies (80 atoms, 24 k-points, bands at 4 k-points): 19 s on 16 vCPUs (AMD EPYC).", "Our DFT code, r²SCAN DFPT Γ-point phonons, permittivity and Born charges with their ground state (80 atoms, 12 k-points, further k-points of its own for the field's response): 6.1 min on 16 vCPUs (AMD EPYC).", "pydefect, finite-size charge corrections, 14 runs: 2 to 8 s each on 4 vCPUs, summing to 51 s.", "Its runs, timed or not, include those on the perfect crystal, and any on an element, but not those behind its hull of competing phases."]}}